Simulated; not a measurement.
{"formula": "Ba6Pd2I3Cl", "space_group": "C2/m", "property": "electric field gradients and quadrupole couplings", "method": {"name": "r²SCAN+rVV10", "program": "dft", "known_error": "In our tests on 74 crystals, none a known magnet or with a U, 83 quadrupole couplings lay typically 10% from the measured ones, but small ones can be far off, and in four salts with nearly degenerate d orbitals Fe's Mössbauer splittings were mostly 1.6 to 3 times too large."}, "notes": ["The gradients are for atoms at rest. Vzz is the tensor's principal value of largest size. A coupling is the size of eQVzz/h, for the isotope's tabulated quadrupole moment Q (Stone, IAEA, INDC(NDS)-0833, 2021). A site's number counts its element's sites in the structure's order.", "Spin–orbit coupling is left out, which can move the gradients at and beside I. In our tests it moved some heavy elements' by next to nothing, and Bi's in Bi₂Se₃ by over half.", "The gradients are those of the magnetic state, whose order, uneven filling of the orbitals or slight distortion can give a site a gradient or an asymmetry that the structure's symmetry forbids. Where it makes a site's atoms differ, the largest is given. An NQR line leaves out the hyperfine field of that order, which would split it.", "The remaining notes are on the crystal's structure and ground state.", "Without a U, r²SCAN+rVV10 can turn an insulating oxide or halide with moments into a metal."], "caution": "The crystal's structure or ground state is in some doubt; see the notes after the results.", "values": {"sites": {"Ba1": {"Vzz_1e21_V_per_m2": 4.13, "asymmetry": 0.65, "isotope": "137Ba", "quadrupole_coupling_size_MHz": 23.6, "highest_NQR_line_MHz": 12.6}, "Ba2": {"Vzz_1e21_V_per_m2": 4.35, "asymmetry": 0.47, "isotope": "137Ba", "quadrupole_coupling_size_MHz": 24.8, "highest_NQR_line_MHz": 12.9}, "Pd": {"Vzz_1e21_V_per_m2": null}, "I1": {"Vzz_1e21_V_per_m2": 4.6, "asymmetry": 0.15, "isotope": "127I", "quadrupole_coupling_size_MHz": 76.6, "highest_NQR_line_MHz": 22.9}, "I2": {"Vzz_1e21_V_per_m2": 4.2, "asymmetry": 0.03, "isotope": "127I", "quadrupole_coupling_size_MHz": 69.9, "highest_NQR_line_MHz": 21.0}, "Cl": {"Vzz_1e21_V_per_m2": 0.91, "asymmetry": 0.08, "Vzz_axis": "at 59° to its shortest bond (to Ba)", "isotope": "35Cl", "quadrupole_coupling_size_MHz": 1.81, "highest_NQR_line_MHz": 0.904}}}, "structure": {"cell": {"a": 8.004, "b": 13.828, "c": 8.923, "beta": 107.26}, "sites": [["Ba", "4i", 0.2218, 0, 0.2053], ["Ba", "8j", 0.2421, 0.3267, 0.2075], ["Pd", "4g", 0, 0.1673, 0], ["I", "2c", 0, 0, 0.5], ["I", "4h", 0, 0.3382, 0.5], ["Cl", "2b", 0, 0.5, 0]], "relaxed_in": "r²SCAN+rVV10", "starting_structure": "a calculated one from the Alexandria database"}, "ground_state": {"method": "r²SCAN+rVV10", "program": "dft", "energy_above_hull_meV_per_atom": 19, "magnetic_order": "ferromagnetic", "kind_of_order_is_decided_in_this_method": false}, "notes_on_the_results": {"notes": ["In 10²¹ V/m², Vzz comes out as −3.94 (asymmetry 0.05) at Pd. That isn't given as a value, since it's what is left of large parts that cancel, on which our codes have disagreed.", "By Löwdin's projections, Cl's p orbital along the axis of Vzz holds 1.82 electrons, and the two across it 1.82 each on average. These counts move charge from anions to cations, so they compare only between sites with like neighbours, and to about 0.03 electron. In our tests an imbalance of under 0.2 electron followed the gradient poorly.", "At Ba1, Ba2, I1 and I2, a coarser mesh of k-points may change the gradient by up to a quarter, or by 0.04 × 10²¹ V/m² where it is small.", "The remaining notes are on the crystal's structure and ground state.", "The magnetic order is undecided, since a rougher run with opposed spins, which are slight within the atomic spheres, ended near or below parallel spins and wasn't followed up. DFT often gives a metal weak moments that the real one lacks, so this one's may not be real."]}, "run_times": {"this_property": ["r²SCAN+rVV10 single point with electric field gradients, 2 runs (12 atoms, spin-polarised): 1.7 min (448 k-points) and 2.8 min (192 k-points) on 16 vCPUs.", "r²SCAN+rVV10 single point (12 atoms, 192 k-points, spin-polarised): 3.0 min on 16 vCPUs (Intel Xeon).", "Together these used 2.0 vCPU-hours."]}}